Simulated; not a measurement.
{"formula": "Ba2NiCoN2", "space_group": "Pmmm", "property": "Bader charges", "method": {"name": "r²SCAN, with Bader's analysis of the density", "program": "our DFT code", "known_error": "In our tests on over 100 crystals, our DFT code's and VASP's mean charges of an element differed by 0.01 e in the median, and by about 0.3 e at most, in perchlorates, where our DFT code's match a calculation with all the electrons."}, "notes": ["Sites are numbered by element in the order of the structure's list, and are given only where an element's atoms differ by 0.05 e or more.", "A Bader charge is not an oxidation state: in a salt it's usually smaller, and in an alloy it also counts how the atoms share the space.", "Our own script averages the atoms' charges, and gives any maximum of the density on a bond between two like atoms of a non-metal or metalloid to those atoms.", "Electrons between the atoms, as in an electride, count as an atom's unless the density has a maximum there.", "The remaining notes are on the crystal's structure and ground state.", "r²SCAN can give a metal moments that are too large, or that the real one lacks, and can choose the wrong order."], "caution": "The crystal's structure or ground state is in some doubt; see the notes after the results.", "values": {"mean_charges_e": {"Ba": 1.27, "Ni": 0.14, "Co": 0.23, "N": -1.46}, "charges_of_unlike_sites_e": {"N1": -1.4, "N2": -1.51}, "mean_basin_volumes_Å3": {"Ba": 24.2, "Ni": 18.2, "Co": 18.3, "N": 13.8}}, "structure": {"cell": {"a": 3.638, "b": 3.607, "c": 8.563}, "sites": [["Ba", "2q", 0, 0, 0.2506], ["Ni", "1f", 0.5, 0.5, 0], ["Co", "1h", 0.5, 0.5, 0.5], ["N", "1b", 0.5, 0, 0], ["N", "1g", 0, 0.5, 0.5]], "relaxed_in": "r²SCAN", "starting_structure": "a calculated one from the Open Quantum Materials Database"}, "ground_state": {"method": "r²SCAN", "program": "our DFT code", "energy_above_hull_meV_per_atom": 85, "magnetic_order": "antiferromagnetic"}, "notes_on_the_results": {"notes": ["The remaining notes are on the crystal's structure and ground state.", "Without a U, r²SCAN may turn an insulating nitride with moments into a metal: in our tests HSE06 opened a gap of over 0.3 eV in 12 of 40 such metals."]}, "run_times": {"this_property": ["Our DFT code, r²SCAN single point with Bader charges (12 atoms, 400 k-points, spin-polarised): 28 s on 16 vCPUs (AMD EPYC)."]}}